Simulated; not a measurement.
{"material": "amorphous Ti₆₅Hf₂₃Nb₁₂ oxide", "family": "optical oxide films and glasses", "design": {"base": "Ti", "second": "Nb", "second_percent": 12, "third": "Hf", "third_percent": 23, "fourth": null, "fourth_percent": 0}, "nominal_atomic_percent": {"Hf": 7.52, "Nb": 3.92, "O": 67.32, "Ti": 21.24}, "method": "One cell of this glass, which learned potentials quenched from the melt and DFT then relaxed. One cell's values scatter about the glass's. Springs kept the hot anions from pairing. So fast a quench leaves more disorder than a real glass has, and the composition may really crystallise or unmix. VASP then calculated the cells in r²SCAN+rVV10 at one k-point, without spin. A cell counts as relaxed if no force is over 0.15 eV/Å. A learned potential proposes how the ions follow a strain or a field, and directions in which it slides are pinned. That can leave one cell's modulus a fifth too high. The moduli are Voigt's averages, an upper bound. Neighbours are counted within 1.32 times the cation's usual distance to its three nearest anions, and their means are over the cations. The mean bond length averages each kind of bond's median. The formation energy is from the elements' crystals and molecules, whose runs had their own cutoff and k-meshes, with no correction. The electrons' responses are plain r²SCAN's. The spectrum is of independent electrons on a finer mesh, with the empty bands raised by HSE06's shift. Tauc's line is fitted where α is 30,000 to 200,000 per cm, and no gap is given where it ends well below the cells' lowest transitions. The index is at 633 nm, from ε∞ in a finite field, with that spectrum's dispersion.", "check_against_measurements": {"summary": "Against measurements on dense films and bulk glasses of oxides and oxynitrides, this method's mean error, and its root-mean-square error in a change, were: density 1% low and 5% (45 cases); Young's modulus 18% low and 21% (29 cases); index 1% high and 3% (34 cases); dielectric constant κ 3% low and 37% (76 cases); Tauc gap 13% low and 23% (31 cases, and 1 with no value). Over amorphous materials of all sorts, they were 1% high and 2% for 50 bond lengths, and 1% high and 13% for 53 coordination numbers. No formation energy or thermal conductivity was compared.", "properties": {"density": {"bar": "met", "least_change_taken_as_resolved": "12%"}, "Young's modulus": {"bar": "missed, with an error in a change of 21% (23% among films), against a bar of 11% and 64% for predicting no change", "least_change_taken_as_resolved": "26%"}, "refractive index": {"bar": "missed, with an error in a change of 4.1% among films, against a bar of 3.5% and 19% for predicting no change", "least_change_taken_as_resolved": "7%"}, "dielectric constant κ": {"bar": "missed, with an error in a change of 37% (45% among films), against a bar of 15% and 90% for predicting no change", "least_change_taken_as_resolved": "57%"}, "Tauc gap": {"bar": "missed, with an error in a change of 23%, against a bar of 9% and 39% for predicting no change", "least_change_taken_as_resolved": "26%"}, "mean bond length": {"bar": "missed, with an error in a change of 2.7% among films, against a bar of 2% and 22% for predicting no change", "least_change_taken_as_resolved": "4%"}, "mean coordination number": {"bar": "missed, with an error in a change of 13% (15% among films), against a bar of 10% and 69% for predicting no change", "least_change_taken_as_resolved": "17%"}}}, "atoms_in_the_cell": {"Hf": 8, "Nb": 4, "O": 68, "Ti": 21}, "density_g_per_cm3": 5.626, "youngs_modulus_gpa": 146.766, "mean_coordination": 5.97, "mean_bond_length_angstrom": 1.992, "formation_energy_ev_per_atom": -3.355, "bulk_modulus_gpa": 123.624, "shear_modulus_gpa": 56.356, "failures": [], "structure_from_the_learned_potential": {"cubic_cell_side_angstrom": 10.482, "positions_angstrom": {"Hf": [[10.127, 5.282, 0.279], [5.563, 8.322, 6.072], [4.098, 7.531, 8.81], [0.058, 5.797, 7.318], [2.889, 6.233, 4.968], [8.413, 2.617, 5.648], [2.152, 4.085, 2.164], [7.82, 10.256, 4.101]], "Nb": [[0.196, 8.419, 2.692], [4.83, 2.851, 0.78], [7.067, 7.035, 9.584], [7.888, 3.721, 9.143]], "O": [[4.891, 0.857, 8.043], [4.284, 2.139, 5.151], [7.625, 9.208, 6.172], [1.601, 7.592, 3.793], [4.36, 6.363, 6.872], [9.524, 5.775, 5.403], [3.007, 6.936, 0.095], [5.334, 3.739, 7.389], [8.25, 6.159, 0.436], [6.737, 8.083, 0.874], [9.233, 0.277, 8.669], [3.614, 2.626, 9.65], [8.575, 0.947, 2.657], [8.929, 3.448, 0.472], [9.331, 7.512, 7.014], [5.827, 6.085, 2.44], [7.237, 8.178, 3.765], [6.866, 6.681, 5.808], [2.084, 0.72, 0.197], [9.577, 4.596, 8.812], [9.081, 8.956, 1.681], [4.723, 5.01, 4.766], [1.758, 4.734, 7.652], [7.165, 5.377, 8.463], [2.172, 9.617, 5.243], [1.867, 4.416, 4.566], [3.46, 0.138, 3.139], [4.422, 9.273, 9.9], [9.201, 0.787, 5.454], [3.936, 8.875, 7.142], [7.004, 4.119, 5.207], [4.136, 7.778, 4.58], [7.837, 5.131, 2.926], [1.567, 7.025, 6.33], [6.363, 3.246, 10.267], [6.175, 10.441, 2.663], [6.894, 1.494, 4.759], [5.326, 6.443, 10.122], [5.38, 10.049, 5.056], [4.389, 8.322, 1.999], [8.364, 8.497, 9.214], [0.25, 9.682, 6.897], [2.157, 7.968, 8.585], [4.732, 0.906, 0.619], [1.504, 4.272, 0.171], [0.844, 2.311, 2.244], [0.681, 2.346, 8.863], [3.972, 4.509, 1.017], [7.132, 0.033, 0.147], [9.938, 0.93, 0.478], [9.31, 6.923, 3.259], [5.731, 2.997, 2.618], [0.649, 10.38, 3.18], [2.697, 2.568, 7.229], [1.873, 9.019, 1.699], [6.098, 7.895, 8.134], [2.213, 0.054, 8.329], [1.216, 1.696, 5.118], [3.217, 2.379, 2.12], [7.899, 2.641, 7.692], [0.299, 9.274, 9.965], [10.194, 3.632, 6.379], [3.062, 5.883, 2.784], [0.383, 7.022, 1.234], [0.182, 4.784, 2.29], [0.29, 6.569, 9.288], [9.635, 8.984, 4.46], [9.231, 3.167, 3.824]], "Ti": [[7.539, 7.05, 2.283], [8.953, 9.308, 7.523], [4.212, 6.486, 1.444], [9.512, 4.957, 3.686], [3.128, 8.807, 3.291], [2.047, 8.922, 6.949], [2.009, 0.814, 2.007], [5.114, 0.982, 4.041], [1.316, 7.818, 10.288], [6.128, 4.494, 3.547], [8.573, 7.424, 5.206], [2.033, 3.461, 8.996], [5.743, 5.174, 6.354], [8.805, 9.92, 0.068], [4.441, 2.233, 6.96], [3.74, 0.456, 9.409], [5.707, 9.766, 1.049], [1.43, 3.241, 5.957], [9.511, 2.175, 1.828], [0.63, 0.546, 9.284], [0.492, 0.037, 5.076]]}}, "structure_relaxed_by_dft": {"cubic_cell_side_angstrom": 10.473, "positions_angstrom": {"Hf": [[10.126, 5.281, 0.265], [5.555, 8.324, 6.066], [4.089, 7.503, 8.794], [0.069, 5.802, 7.318], [2.892, 6.218, 4.956], [8.408, 2.609, 5.654], [2.146, 4.082, 2.163], [7.802, 10.239, 4.079]], "Nb": [[0.189, 8.402, 2.679], [4.818, 2.846, 0.78], [7.055, 7.048, 9.585], [7.875, 3.717, 9.137]], "O": [[4.897, 0.848, 8.04], [4.278, 2.149, 5.148], [7.611, 9.201, 6.146], [1.612, 7.585, 3.784], [4.359, 6.357, 6.886], [9.536, 5.787, 5.41], [2.994, 6.914, 0.094], [5.324, 3.742, 7.411], [8.247, 6.164, 0.46], [6.711, 8.073, 0.872], [9.231, 0.293, 8.661], [3.627, 2.616, 9.63], [8.57, 0.939, 2.639], [8.932, 3.457, 0.469], [9.313, 7.513, 7.018], [5.835, 6.061, 2.429], [7.236, 8.165, 3.749], [6.86, 6.68, 5.793], [2.085, 0.73, 0.167], [9.559, 4.592, 8.794], [9.069, 8.933, 1.677], [4.721, 5.013, 4.786], [1.768, 4.724, 7.641], [7.16, 5.394, 8.465], [2.162, 9.61, 5.238], [1.842, 4.417, 4.555], [3.446, 0.145, 3.124], [4.418, 9.253, 9.891], [9.182, 0.776, 5.441], [3.932, 8.859, 7.145], [6.999, 4.108, 5.233], [4.135, 7.767, 4.588], [7.839, 5.132, 2.978], [1.576, 7.03, 6.336], [6.369, 3.248, 10.288], [6.16, 10.425, 2.663], [6.89, 1.495, 4.735], [5.314, 6.414, 10.112], [5.353, 10.049, 5.055], [4.359, 8.294, 2.008], [8.359, 8.51, 9.221], [0.245, 9.674, 6.892], [2.155, 7.986, 8.594], [4.717, 0.895, 0.614], [1.509, 4.272, 0.163], [0.848, 2.304, 2.255], [0.683, 2.352, 8.839], [3.964, 4.506, 1.001], [7.122, 0.039, 0.146], [9.943, 0.945, 0.476], [9.316, 6.906, 3.26], [5.711, 2.991, 2.639], [0.654, 10.353, 3.176], [2.701, 2.561, 7.216], [1.86, 9.026, 1.666], [6.098, 7.904, 8.132], [2.208, 0.063, 8.29], [1.199, 1.685, 5.117], [3.212, 2.378, 2.096], [7.884, 2.635, 7.683], [0.283, 9.275, 9.948], [10.183, 3.629, 6.369], [3.085, 5.856, 2.792], [0.385, 7.015, 1.224], [0.176, 4.766, 2.274], [0.294, 6.57, 9.268], [9.626, 8.972, 4.449], [9.216, 3.161, 3.82]], "Ti": [[7.541, 7.018, 2.276], [8.932, 9.305, 7.527], [4.22, 6.471, 1.426], [9.54, 4.947, 3.703], [3.13, 8.804, 3.302], [2.047, 8.919, 6.944], [2.001, 0.803, 1.986], [5.116, 1.002, 4.039], [1.326, 7.829, 10.279], [6.124, 4.491, 3.562], [8.561, 7.418, 5.204], [2.045, 3.459, 8.991], [5.751, 5.174, 6.377], [8.814, 9.938, 0.084], [4.446, 2.232, 6.962], [3.738, 0.439, 9.394], [5.701, 9.763, 1.037], [1.428, 3.228, 5.949], [9.504, 2.19, 1.836], [0.632, 0.552, 9.249], [0.471, 0.021, 5.068]]}}, "run_times": ["melt and quench on the learned potential PET-MAD-S 1.6 (with VASP's single points, to correct its pressure), 6 runs (98 to 101 atoms): 3,527 to 4,049 s each on 4 vCPUs (Intel Xeon).", "r²SCAN+rVV10 relaxation in VASP, 6 runs (98 to 101 atoms): 466 to 4,098 s each on 16 vCPUs (AMD EPYC, Intel Xeon).", "r²SCAN response to a field in VASP, 4 runs (98 to 101 atoms): 1,059 to 1,746 s each on 16 vCPUs (AMD EPYC, Intel Xeon).", "r²SCAN+rVV10 force constants in VASP, 4 runs (98 to 101 atoms): 659 to 1,188 s each on 16 vCPUs (AMD EPYC, Intel Xeon).", "r²SCAN+rVV10 elastic constants in VASP, 6 runs (98 to 101 atoms): 1,064 to 2,760 s each on 16 vCPUs (AMD EPYC, Intel Xeon).", "HSE06 levels in VASP, 4 runs (98 to 101 atoms): 210 to 270 s each on 16 vCPUs (AMD EPYC, Intel Xeon).", "r²SCAN optical spectrum in VASP, 4 runs (98 to 101 atoms): 622 to 1,339 s each on 16 vCPUs (AMD EPYC, Intel Xeon)."]}